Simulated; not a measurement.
{"molecule": "Ir(CO)(PMe3)", "what": "How carbonyl(trimethylphosphine)iridium ionises, takes up an electron and breaks into ions, in the gas", "formula": "C4H9IrOP", "ligands": {"CO": "carbonyl", "PMe3": "trimethylphosphine"}, "about": "Each species is calculated as one molecule in vacuum, in its lowest form found. Molecules are chosen to fill series, and some have never been made.", "series": ["The ions of M(CO)(PMe3), in the gas", "The ions of Ir(CO)L (L neutral), in the gas", "Ions by the loss of CO from M(CO)(PMe3), in the gas", "Ions by the loss of CO from Ir(CO)L (L neutral), in the gas", "Ions by the loss of PMe3 from M(CO)(PMe3), in the gas", "Ions by the loss of L from Ir(CO)L (L neutral), in the gas"], "method": {"program": "PySCF 2.15.1, with density fitting. Our own code converges most of its orbitals, by direct minimisation, moves the atoms, and does some of its sums in a faster order.", "structures": "Relaxed in ωB97X-D3(BJ) and def2-TZVP (def2-SVP on C and H past 12 atoms), with core potentials beyond Kr, and with diffuse s and p functions for an anion. Differences of its forces gave the harmonic vibrations. Hirshfeld's charges and spins rest on spherical, spin-restricted Hartree–Fock atoms in their ground configurations, with fractional fillings.", "search": "A neutral's shapes, conformers and spins were searched with the learned potential OrbMol-v2, and then with DFT. Each ion was relaxed in its likely spins, first in def2-SVP, from the neutral's structure, from forms that the potential proposed and, with up to 8 atoms, from stretched and bent ones. It's the lowest form that any start reached, even if its bonds changed. Other isomers weren't searched for, and may lie lower.", "energies": "Differences of single points on those structures, with all electrons and scalar relativity (X2C), in x2c-TZVPPall with diffuse s, p and d functions (on H, x2c-TZVPall with a diffuse s). Each electronic state is the lowest found in ωB97X-D3(BJ), and the other methods start from it. Open shells are unrestricted, and so is a singlet where that was found to lower it. The main method is ωB97M-V, whose VV10 term is added after convergence, and B2GP-PLYP is a double hybrid. Each species has the spin that is lowest in ωB97M-V, unless all three other functionals put another lower. PBE0, and r²SCAN more so, tend to spread a hole or an extra electron too widely, which makes such ions too stable. An anion counts only if it holds its electron, in ωB97M-V and at its own structure, since the energy of one that doesn't depends on the basis.", "CCSD(T)": "On BHandHLYP's determinant of the same state, in x2c-QZVPPall with diffuse s to f functions (on H, x2c-TZVPPall with diffuse s and p). The empty orbitals are cut to the natural ones with fillings over about 10⁻⁴, and MP2 adds the rest. The valence is correlated, with the outer core of groups 1 to 12 and the filled d shell of groups 13 and 14. It isn't extrapolated to a complete basis.", "shared_terms": "Every method's value includes the same spin–orbit shift, from two-component X2C with Boettger's screening, in a split-valence basis, with 30% exact and 70% non-collinear Slater exchange, whose spin part is scaled where a transition metal's spin would otherwise change. In tests that scaling itself lowered a state by up to 0.14 eV (2% of an ionisation energy), and which states had it isn't recorded. The shift can also miss much of a degenerate level's lowering, which matters most in small radicals of heavy metals. Adiabatic values and thresholds are for 0 K, with the same unscaled zero-point energies. Vertical ones have none. An affinity is positive where the anion lies below the neutral.", "neutrals_whose_search_was_refined_in_PBE0-D3(BJ)_in_dft": ["CO", "PMe3"]}, "checks_against_measurements": ["On 24 measured vertical ionisation energies of transition metals' compounds (d⁰ and d¹⁰ halides and oxides, metallocenes and two carbonyls), ωB97M-V is off by a mean of 0.22 eV (2.3%), which passes the limit of 5% that was set beforehand, as do its trends. It had no case like this one, so this counts as unchecked.", "On 23 measured adiabatic ionisation energies of transition metals' compounds (small oxides, carbonyls, Cp compounds and three monofluorides), ωB97M-V is off by a mean of 0.22 eV (2.9%), which passes the limit of 5% that was set beforehand, as do its trends. It had no case like this one, so this counts as unchecked.", "On 36 measured adiabatic electron affinities of transition metals' compounds (mostly oxides and carbonyls, with only two halides), ωB97M-V is off by a mean of 0.20 eV (9.8%), which passes the limit of 12% that was set beforehand, as do its trends. It had no case like this one, so this counts as unchecked.", "On 14 measured vertical detachment energies (two thirds of them of metal halides' closed-shell anions), ωB97M-V is off by a mean of 0.13 eV (2.7%), but that is too few to judge. It gave no value for 1 more. Its mean signed error is -2.0%, and its largest is 0.22 eV. Its differences between related molecules are 17% off, and 5 of the 5 that are clearly not zero have the right sign. The other methods' mean errors are PBE0-D3(BJ) 11.1% on 14, r²SCAN-D4 15.0% on 14, B2GP-PLYP-D3(BJ) 5.4% on 14, CCSD(T) 1.2% on 14.", "On 16 measured thresholds of dissociative ionisation (of halomethanes, three hydrides and three carbonyls), ωB97M-V is off by a mean of 0.25 eV (2.1%), which passes the limit of 3% that was set beforehand, as do its trends. It had no case like this one, so this counts as unchecked.", "Vertical affinities and the other thresholds have no check of their own."], "check_of_the_search": "120 of these molecules, of up to 25 atoms, were drawn at random and calculated again from other starts, with twice the search. Of 63 main-group ones, 59 kept their ionisation energies and adiabatic affinity within 0.05 eV (about 0.5% of an ionisation energy), and in 1 a value changed by over 0.2 eV or only one search found the ion. Of 57 with a transition metal, 54 kept their ionisation energies and adiabatic affinity within 0.05 eV (about 0.5% of an ionisation energy), and in none a value changed by over 0.2 eV or only one search found the ion.", "check_in_a_second_code": "Psi4 1.11 repeated ωB97M-V's single points for 56 small molecules drawn at random, from its own first guess and with no search for the electronic state. Of 99 adiabatic ionisation energies and affinities, 88 agree within 0.02 eV (about 0.2% of an ionisation energy, or 1% of an affinity), and 9 differ by over 0.1 eV. In 8 of those Psi4's total energies are the higher, as they would be if it stopped in a higher state. The median difference is 0.3 meV. ", "doubts": ["Some of these results are doubtful; see the notes after them."], "ionisation": {"vertical_ionisation_energy": {"eV": {"ωB97M-V": 7.14, "PBE0-D3(BJ)": 7.14, "r²SCAN-D4": 7.23, "B2GP-PLYP-D3(BJ)": 7.4, "CCSD(T)": 7.37}, "agreement": "They agree on its sign, and span 0.26 eV (4% of ωB97M-V's).", "of_which_eV": {"spin–orbit": -0.04}}, "adiabatic_ionisation_energy": {"eV": {"ωB97M-V": 6.81, "PBE0-D3(BJ)": 6.65, "r²SCAN-D4": 6.62, "B2GP-PLYP-D3(BJ)": 6.67, "CCSD(T)": 6.71}, "agreement": "They agree on its sign, and span 0.19 eV (3% of ωB97M-V's).", "of_which_eV": {"zero-point": 0.03, "spin–orbit": 0.3}}, "the_ion's_relaxation_from_the_neutral's_structure_in_ωB97M-V_eV": -0.71, "the_orbital_that_is_emptied_in_ωB97M-V": {"percent_on": {"Ir 5d": 50, "Ir 6s": 45}, "rms_radius_Å": 1.5, "without_that_electron_it_is_a": "triplet"}}, "attachment": {"vertical_electron_affinity": {"eV": {"ωB97M-V": 0.12, "PBE0-D3(BJ)": 0.38, "r²SCAN-D4": 0.5, "B2GP-PLYP-D3(BJ)": 0.75, "CCSD(T)": 0.66}, "agreement": "They agree on its sign, and span 0.63 eV (525% of ωB97M-V's).", "of_which_eV": {"spin–orbit": -0.36}}, "adiabatic_electron_affinity": {"eV": {"ωB97M-V": 0.58, "PBE0-D3(BJ)": 0.86, "r²SCAN-D4": 1.04, "B2GP-PLYP-D3(BJ)": 1.22, "CCSD(T)": 1.07}, "agreement": "They agree on its sign, and span 0.64 eV (110% of ωB97M-V's).", "of_which_eV": {"zero-point": 0.03, "spin–orbit": -0.31}}, "anion's_vertical_detachment_energy": {"eV": {"ωB97M-V": 1.43, "PBE0-D3(BJ)": 1.59, "r²SCAN-D4": 1.71, "B2GP-PLYP-D3(BJ)": 2.02, "CCSD(T)": 1.91}, "agreement": "They agree on its sign, and span 0.59 eV (41% of ωB97M-V's).", "of_which_eV": {"spin–orbit": -0.27}}, "the_ion's_relaxation_from_the_neutral's_structure_in_ωB97M-V_eV": -0.37, "the_extra_electron's_orbital_in_the_relaxed_anion_in_ωB97M-V": {"percent_on": {"Ir 5d": 78, "Ir 6s": 12, "P 3p": 4}, "rms_radius_Å": 1.5, "without_that_electron_it_is_a": "doublet"}}, "breaking": {"a_threshold_is": "The least energy that an electron has to bring, for two parts at rest in their lowest forms. An ion can appear later than that, since no barrier or rate of breaking is calculated, and attachment happens only at the molecule's resonances, which aren't calculated either. A negative threshold means that the step gives out energy. To break a bond into neutrals or an ion pair, an electron usually has to excite the molecule first, which can take several eV more than the energy given. Only the breaks that are listed were calculated, and another, such as one within a ligand or the loss of H2 or HX, may need less.", "breaks": [{"parts": [{"species": "Ir(PMe3)", "name": "(trimethylphosphine)iridium", "spins": {"Ir(PMe3)": "doublet", "Ir(PMe3)⁺": "triplet", "Ir(PMe3)⁻": "singlet"}, "in_ωB97M-V_eV": {"adiabatic ionisation energy": 6.53, "adiabatic electron affinity": -0.16}}, {"species": "CO", "name": "carbon monoxide", "spins": {"CO": "singlet", "CO⁺": "doublet"}, "in_ωB97M-V_eV": {"adiabatic ionisation energy": 14.21}, "notes": ["No form of CO⁻ was found that holds its electron and lies less than 1 eV above CO, in ωB97X-D3(BJ) and without zero-point energy."]}], "thresholds": [{"bond dissociation energy at 0 K": "Ir(CO)(PMe3) → Ir(PMe3) + CO", "eV": {"ωB97M-V": 2.25, "PBE0-D3(BJ)": 2.52, "r²SCAN-D4": 2.6, "B2GP-PLYP-D3(BJ)": 2.41, "CCSD(T)": 2.21}, "agreement": "They agree on its sign, and span 0.39 eV (17% of ωB97M-V's).", "of_which_eV": {"zero-point": -0.08, "spin–orbit": 0.04}}, {"dissociative ionisation": "e⁻ + Ir(CO)(PMe3) → Ir(PMe3)⁺ + CO + 2 e⁻", "eV": {"ωB97M-V": 8.78, "PBE0-D3(BJ)": 9.05, "r²SCAN-D4": 9.25, "B2GP-PLYP-D3(BJ)": 9.2, "CCSD(T)": 9.03}, "agreement": "They agree on its sign, and span 0.47 eV (5% of ωB97M-V's).", "of_which_eV": {"zero-point": -0.07, "spin–orbit": -0.01}, "dissociation_energy_of_Ir(CO)(PMe3)⁺_into_these_in_ωB97M-V_eV": 1.97}, {"dissociative ionisation": "e⁻ + Ir(CO)(PMe3) → Ir(PMe3) + CO⁺ + 2 e⁻", "eV": {"ωB97M-V": 16.46, "PBE0-D3(BJ)": 16.49, "r²SCAN-D4": 16.43, "B2GP-PLYP-D3(BJ)": 16.44, "CCSD(T)": 16.2}, "agreement": "They agree on its sign, and span 0.29 eV (2% of ωB97M-V's).", "of_which_eV": {"zero-point": -0.07, "spin–orbit": 0.04}, "dissociation_energy_of_Ir(CO)(PMe3)⁺_into_these_in_ωB97M-V_eV": 9.65}, {"dissociative attachment": "e⁻ + Ir(CO)(PMe3) → Ir(PMe3)⁻ + CO", "eV": {"ωB97M-V": 2.4, "PBE0-D3(BJ)": 2.45, "r²SCAN-D4": 2.41, "B2GP-PLYP-D3(BJ)": 2.04, "CCSD(T)": 1.79}, "agreement": "They agree on its sign, and span 0.66 eV (28% of ωB97M-V's).", "of_which_eV": {"zero-point": -0.12, "spin–orbit": 0.34}, "dissociation_energy_of_Ir(CO)(PMe3)⁻_into_these_in_ωB97M-V_eV": 2.98}, {"ion pair": "e⁻ + Ir(CO)(PMe3) → Ir(PMe3)⁻ + CO⁺ + e⁻", "eV": {"ωB97M-V": 16.62, "PBE0-D3(BJ)": 16.42, "r²SCAN-D4": 16.24, "B2GP-PLYP-D3(BJ)": 16.07, "CCSD(T)": 15.79}, "agreement": "They agree on its sign, and span 0.83 eV (5% of ωB97M-V's).", "of_which_eV": {"zero-point": -0.11, "spin–orbit": 0.34}}]}, {"parts": [{"species": "Ir(CO)", "name": "carbonyliridium", "spins": {"Ir(CO)": "doublet", "Ir(CO)⁺": "triplet", "Ir(CO)⁻": "singlet"}, "in_ωB97M-V_eV": {"adiabatic ionisation energy": 8.41, "adiabatic electron affinity": 0.89}}, {"species": "PMe3", "name": "trimethylphosphine", "spins": {"PMe3": "singlet", "PMe3⁺": "doublet"}, "in_ωB97M-V_eV": {"adiabatic ionisation energy": 7.79}, "notes": ["No form of PMe3⁻ was found that holds its electron and lies less than 1 eV above PMe3, in ωB97X-D3(BJ) and without zero-point energy."]}], "thresholds": [{"bond dissociation energy at 0 K": "Ir(CO)(PMe3) → Ir(CO) + PMe3", "eV": {"ωB97M-V": 2.3, "PBE0-D3(BJ)": 2.42, "r²SCAN-D4": 2.41, "B2GP-PLYP-D3(BJ)": 2.51, "CCSD(T)": 2.34}, "agreement": "They agree on its sign, and span 0.21 eV (9% of ωB97M-V's).", "of_which_eV": {"zero-point": -0.05, "spin–orbit": 0.0}}, {"dissociative ionisation": "e⁻ + Ir(CO)(PMe3) → Ir(CO)⁺ + PMe3 + 2 e⁻", "eV": {"ωB97M-V": 10.71, "PBE0-D3(BJ)": 10.99, "r²SCAN-D4": 11.14, "B2GP-PLYP-D3(BJ)": 11.26, "CCSD(T)": 11.02}, "agreement": "They agree on its sign, and span 0.55 eV (5% of ωB97M-V's).", "of_which_eV": {"zero-point": -0.05, "spin–orbit": -0.03}, "dissociation_energy_of_Ir(CO)(PMe3)⁺_into_these_in_ωB97M-V_eV": 3.91}, {"dissociative ionisation": "e⁻ + Ir(CO)(PMe3) → Ir(CO) + PMe3⁺ + 2 e⁻", "eV": {"ωB97M-V": 10.09, "PBE0-D3(BJ)": 10.0, "r²SCAN-D4": 9.93, "B2GP-PLYP-D3(BJ)": 10.19, "CCSD(T)": 10.19}, "agreement": "They agree on its sign, and span 0.26 eV (3% of ωB97M-V's).", "of_which_eV": {"zero-point": -0.06, "spin–orbit": 0.0}, "dissociation_energy_of_Ir(CO)(PMe3)⁺_into_these_in_ωB97M-V_eV": 3.29}, {"dissociative attachment": "e⁻ + Ir(CO)(PMe3) → Ir(CO)⁻ + PMe3", "eV": {"ωB97M-V": 1.41, "PBE0-D3(BJ)": 1.24, "r²SCAN-D4": 1.14, "B2GP-PLYP-D3(BJ)": 1.03, "CCSD(T)": 0.9}, "agreement": "They agree on its sign, and span 0.51 eV (36% of ωB97M-V's).", "of_which_eV": {"zero-point": -0.05, "spin–orbit": 0.36}, "dissociation_energy_of_Ir(CO)(PMe3)⁻_into_these_in_ωB97M-V_eV": 1.99}, {"ion pair": "e⁻ + Ir(CO)(PMe3) → Ir(CO)⁻ + PMe3⁺ + e⁻", "eV": {"ωB97M-V": 9.2, "PBE0-D3(BJ)": 8.81, "r²SCAN-D4": 8.65, "B2GP-PLYP-D3(BJ)": 8.71, "CCSD(T)": 8.75}, "agreement": "They agree on its sign, and span 0.55 eV (6% of ωB97M-V's).", "of_which_eV": {"zero-point": -0.07, "spin–orbit": 0.36}}]}], "notes": ["In ωB97M-V the lowest dissociative ionisation here is e⁻ + Ir(CO)(PMe3) → Ir(PMe3)⁺ + CO + 2 e⁻, at 8.78 eV. It's the lowest in the other methods too.", "In ωB97M-V the lowest dissociative attachment here is e⁻ + Ir(CO)(PMe3) → Ir(CO)⁻ + PMe3, at 1.41 eV. It's the lowest in the other methods too."]}, "structures": [{"species": "Ir(CO)(PMe3)", "spin": "doublet", "⟨S²⟩_in_ωB97M-V": 0.76, "starts_relaxed": {"by the learned potential": 24, "by DFT": 2}, "in_ωB97X-D3(BJ)": {"parts": [{"part": "Ir", "count": 1, "Hirshfeld_charge_e": -0.23, "Hirshfeld_spin": 1.02}, {"part": "CO", "count": 1, "distances_Å": {"Ir–C": 1.876}, "Hirshfeld_charge_e": -0.06, "Hirshfeld_spin": -0.03}, {"part": "PMe3", "count": 1, "distances_Å": {"Ir–P": 2.326}, "Hirshfeld_charge_e": 0.29, "Hirshfeld_spin": 0.01}], "angles_degrees": {"C–Ir–P": [178]}, "zero_point_energy_eV": 3.359, "atoms_Å": "Ir 0.000 0.000 0.000; C -1.531 0.904 -0.599; O -2.464 1.458 -0.976; C 2.282 -2.659 -0.218; P 1.921 -1.119 0.683; C 3.468 -0.175 0.516; C 1.952 -1.649 2.424; H 3.208 -3.129 0.149; H 2.385 -2.435 -1.290; H 1.442 -3.357 -0.095; H 4.336 -0.767 0.846; H 3.602 0.116 -0.536; H 3.399 0.742 1.117; H 1.842 -0.768 3.073; H 1.101 -2.319 2.614; H 2.891 -2.170 2.668"}}, {"species": "Ir(CO)(PMe3)⁺", "spin": "singlet", "spins_relaxed": ["singlet", "triplet"], "starts_relaxed": {"by the learned potential": 36, "by DFT": 3}, "in_ωB97X-D3(BJ)": {"parts": [{"part": "Ir", "count": 1, "Hirshfeld_charge_e": 0.25}, {"part": "CO", "count": 1, "distances_Å": {"Ir–C": 1.795}, "Hirshfeld_charge_e": 0.09}, {"part": "PMe3", "count": 1, "distances_Å": {"Ir–P": 2.191}, "Hirshfeld_charge_e": 0.66}], "angles_degrees": {"C–Ir–P": [89]}, "zero_point_energy_eV": 3.392, "atoms_Å": "Ir 0.000 0.000 0.000; C 0.690 -0.151 -1.650; O 1.157 -0.243 -2.689; C 3.238 -0.735 0.490; P 1.992 0.538 0.738; C 2.651 2.057 0.036; C 1.828 0.793 2.518; H 4.186 -0.420 0.955; H 3.402 -0.892 -0.586; H 2.902 -1.679 0.940; H 3.616 2.296 0.511; H 2.804 1.932 -1.045; H 1.944 2.882 0.202; H 1.119 1.608 2.725; H 1.487 -0.131 3.007; H 2.809 1.068 2.936"}}, {"species": "Ir(CO)(PMe3)⁻", "spin": "singlet", "spins_relaxed": ["singlet", "triplet"], "starts_relaxed": {"by the learned potential": 36, "by DFT": 6}, "in_ωB97X-D3(BJ)": {"parts": [{"part": "Ir", "count": 1, "Hirshfeld_charge_e": -0.44}, {"part": "CO", "count": 1, "distances_Å": {"Ir–C": 1.811}, "Hirshfeld_charge_e": -0.41}, {"part": "PMe3", "count": 1, "distances_Å": {"Ir–P": 2.177}, "Hirshfeld_charge_e": -0.15}], "angles_degrees": {"C–Ir–P": [127]}, "zero_point_energy_eV": 3.325, "atoms_Å": "Ir 0.000 0.000 0.000; C -0.676 0.624 -1.561; O -0.829 0.886 -2.705; C 1.958 -2.598 -0.787; P 1.860 -1.097 0.279; C 3.332 -0.177 -0.343; C 2.665 -1.832 1.793; H 2.968 -3.045 -0.790; H 1.670 -2.312 -1.809; H 1.229 -3.340 -0.428; H 4.236 -0.812 -0.382; H 3.099 0.206 -1.347; H 3.519 0.686 0.313; H 2.839 -1.029 2.526; H 1.970 -2.557 2.246; H 3.624 -2.338 1.575"}}], "notes_on_the_results": {"doubts": ["ωB97M-V is 0.83 eV from CCSD(T) for e⁻ + Ir(CO)(PMe3) → Ir(PMe3)⁻ + CO⁺ + e⁻ (and over 0.35 eV for the anion's vertical detachment energy, the adiabatic electron affinity, the vertical electron affinity and 3 more thresholds), so the main value is unsure.", "The spin–orbit shift, which is only rough for a transition metal's ions, is 0.36 eV for the vertical electron affinity (and over 0.3 eV for the adiabatic ionisation energy, the adiabatic electron affinity and 4 thresholds).", "The triplet of Ir(PMe3)⁻ lies too close to its singlet to be sure of its spin."]}, "run_times": ["search over shapes, conformers and spins, with the learned potential OrbMol-v2, 3 runs (3 to 16 atoms): 11 to 42 s each on 4 vCPUs (AMD EPYC, Intel Xeon).", "ωB97X-D3(BJ) relaxations of a neutral species, with its vibrations, and its single points in four functionals and with spin–orbit coupling, and its ions at that structure, its Hartree–Fock orbitals and its dipole in small fields, in PySCF, 2 runs (14 to 16 atoms): 1,175 to 1,943 s each on 8 vCPUs (AMD EPYC, Intel Xeon).", "CCSD(T) in a quadruple-zeta basis, in PySCF, 6 runs (16 atoms): 801 to 8,430 s each on 32 vCPUs (AMD EPYC, Intel Xeon).", "search over the ions' shapes, conformers and spins, with the learned potential OrbMol-v2, 4 runs (3 to 16 atoms): 16 to 60 s each on 4 vCPUs (AMD EPYC, Intel Xeon).", "ωB97X-D3(BJ) relaxations of a cation, with its vibrations, and its single points in four functionals and with spin–orbit coupling, in PySCF, 2 runs (14 to 16 atoms): 785 to 824 s each on 8 vCPUs (AMD EPYC).", "ωB97X-D3(BJ) relaxations of an anion, with its vibrations, and its single points in four functionals and with spin–orbit coupling, in PySCF, 2 runs (14 to 16 atoms): 900 to 1,100 s each on 8 vCPUs (AMD EPYC, Intel Xeon).", "CCSD(T) in a quadruple-zeta basis, in PySCF, 5 runs (14 atoms): 962 to 3,467 s each on 16 vCPUs (AMD EPYC, Intel Xeon).", "ωB97X-D3(BJ) relaxations of a neutral species, with its vibrations, and its single points in four functionals and with spin–orbit coupling, and its ions at that structure, its Hartree–Fock orbitals and its dipole in small fields, in PySCF, 3 runs (2 to 13 atoms): 21 to 468 s each on 4 vCPUs (AMD EPYC).", "CCSD(T) in a quadruple-zeta basis, in PySCF, 2 runs (2 atoms): 7 to 11 s each on 4 vCPUs (AMD EPYC).", "ωB97X-D3(BJ) relaxations of a cation, with its vibrations, and its single points in four functionals and with spin–orbit coupling, in PySCF, 3 runs (2 to 13 atoms): 26 to 334 s each on 4 vCPUs (AMD EPYC).", "ωB97X-D3(BJ) relaxations of an anion, in PySCF, 2 runs (2 to 13 atoms): 14 to 48 s each on 4 vCPUs (AMD EPYC).", "CCSD(T) in a quadruple-zeta basis, in PySCF, 8 runs (3 to 13 atoms): 80 to 280 s each on 8 vCPUs (AMD EPYC, Intel Xeon).", "ωB97X-D3(BJ) relaxations of an anion, with its vibrations, and its single points in four functionals and with spin–orbit coupling, in PySCF (3 atoms): 484 s on 4 vCPUs (AMD EPYC)."]}